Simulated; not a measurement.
{"formula": "KH3Se2O6", "space_group": "Pbcn", "property": "an insulator's quasiparticle gap, as photoemission measures it", "method": {"name": "G₀W₀, starting from the crystal as relaxed in r²SCAN+rVV10", "program": "dft", "settings": {"start": "PBE"}, "as_run": ["G₀W₀ from PBE, by the DFT code, on the structure that r²SCAN+rVV10 relaxed in the DFT code, with the screening's full dependence on frequency and without spin–orbit coupling or phonons."], "by_quantity": ["band gap, least direct gap: G₀W₀ from PBE"], "in_general": "One step of many-body perturbation theory corrects a starting functional's band edges for screened exchange and correlation. Excitons, phonons and spin–orbit coupling, which usually lower absorption edges, are left out. Started from r²SCAN it averaged 0.1 eV above 24 simple solids' measured gaps, and started from HSE06 0.3, scattering by 0.2. From r²SCAN, shallow filled d levels left gaps too narrow, by 1.4 eV in CuCl and 0.5 in ZnO, probably partly because our basis is incomplete. The DFT code calculates the quasiparticle levels. Our own scripts extrapolate them in plane waves and k-points, interpolate the corrections onto the crystal's denser bands, and for heavy atoms may estimate spin–orbit coupling from its effect in r²SCAN.", "caveats": ["One step of GW depends on its start. From PBE it usually leaves gaps too narrow, most with shallow filled d levels, or where it more than doubles PBE's gap.", "In the real crystal, the H of each of the shortest hydrogen bonds lies in one of two places at random. Here it lies midway between them."]}, "notes": ["G₀W₀ from PBE, by the DFT code, on the structure that r²SCAN+rVV10 relaxed in the DFT code, with the screening's full dependence on frequency and without spin–orbit coupling or phonons."], "caution": "Some of these results are doubtful; see the notes after them.", "values": {"band_gap_by_G₀W₀_from_PBE_in_eV": 7.32, "least_direct_gap_by_G₀W₀_from_PBE_in_eV": 7.32, "excess_of_the_least_direct_gap_over_the_band_gap_by_G₀W₀_from_PBE_in_eV": 0}, "structure": {"cell": {"a": 15.927, "b": 6.075, "c": 6.246}, "sites": [["K", "4c", 0, 0.1815, 0.25], ["H", "4c", 0, 0.62, 0.25], ["H", "8d", 0.1751, 0.0649, 0.5356], ["Se", "8d", 0.1505, 0.3208, 0.7971], ["O", "8d", 0.0638, 0.3894, 0.6443], ["O", "8d", 0.1124, 0.1091, 0.9359], ["O", "8d", 0.2103, 0.1889, 0.5973]], "relaxed_in": "r²SCAN+rVV10", "starting_structure": "a calculated one from the Materials Project"}, "notes_on_the_results": {"notes": ["Band gap by G₀W₀: 7.32 eV, direct, at Γ. Other k-points, in another valley or along a flat band, lie so near an edge in energy that whether the gap is direct is too close to tell. Taken at face value, the valence band is 0.02 eV lower at the zone-boundary point k = (0, 0.5, 0) than at Γ. Here k is in the reciprocal axes of the conventional cell.", "In PBE, G₀W₀'s two edge states lie 4.60 eV apart. With bare exact exchange in place of PBE's exchange and correlation they would lie 13.8 eV apart, so screening takes back 6.5 eV. The quasiparticles' weights Z are 0.78 at the top and 0.82 at the bottom.", "Convergence: 12 k-points, with the screening and the empty bands cut off at 100 eV, give an unconverged 7.01 eV. Extrapolating the mesh, from 4 and 12 points, changes that by −0.01 eV. Extrapolating the basis, by runs with harder PAW files and cutoffs of up to 260 eV on a coarser mesh, and by a remainder that is fitted to higher cutoffs in small cells, changes it by +0.32 eV. The numerical error is about ±0.07 eV, mostly from the basis.", "Spin–orbit coupling changes r²SCAN's gap by under 0.02 eV."], "on_the_method": {"caveats": ["The numerical error is about ±0.07 eV, mostly from the basis."], "uncertainty_of_the_calculation": {"band gap": "0.07 eV"}}}, "run_times": {"this_calculation": ["G₀W₀@PBE quasiparticle energies with their ground state, 3 runs (48 atoms): from 4.0 min (2 k-points, 1,636 bands, 105 eV screening cutoff) to 15 min (2 k-points, 3,068 bands, 165 eV screening cutoff) on 16 vCPUs, summing to 24 min.", "G₀W₀@PBE quasiparticle energies with their ground state, 2 runs (48 atoms): 15 min (12 k-points, 1,532 bands, 100 eV screening cutoff) and 32 min (2 k-points, 5,913 bands, 260 eV screening cutoff) on 60 vCPUs (AMD EPYC).", "G₀W₀@PBE quasiparticle energies with their ground state (48 atoms, 2 k-points, 1,532 bands, 100 eV screening cutoff): 12 min on 4 vCPUs (Intel Xeon).", "r²SCAN+rVV10 single point with band energies (48 atoms, 18 k-points, bands at 5 k-points): 7 s on 16 vCPUs (AMD EPYC).", "r²SCAN single point (48 atoms, 18 k-points): 41 s on 4 vCPUs (Intel Xeon).", "r²SCAN single point (48 atoms, 60 k-points): 14 s on 16 vCPUs (AMD EPYC).", "r²SCAN single point with band energies, 2 runs (48 atoms, 18 k-points): 10 s (bands at 4 k-points) and 29 s (bands at 48 k-points) on 16 vCPUs (AMD EPYC).", "r²SCAN+SOC single point with band energies (48 atoms, 18 k-points, with a search for the band edges over many further k-points): 76 s on 16 vCPUs (AMD EPYC).", "Together these used 55 vCPU-hours."]}}